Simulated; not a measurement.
{"formula": "TlYCdCl6", "space_group": "P-31c", "property": "band gap", "method": {"name": "HSE06, without phonons or spin–orbit coupling, but for the values that name the coupling", "program": "dft"}, "notes": ["The change that spin–orbit coupling makes to the gap is from HSE06 made self-consistent with it.", "In our tests on five halides of Tl or Pb, HSE06's gap with the coupling was 0.4 to 1.0 eV narrower than the measured one.", "Coordinates of k are in the reciprocal axes of the conventional cell."], "structure": {"cell": {"a": 6.872, "c": 13.321}, "sites": [["Tl", "2b", 0, 0, 0], ["Y", "2c", "1/3", "2/3", 0.25], ["Cd", "2d", "2/3", "1/3", 0.25], ["Cl", "12i", -0.0012, 0.3755, 0.1361]], "relaxed_in": "r²SCAN+rVV10", "starting_structure": "a calculated one from the Alexandria database"}, "values": {"band_gap_eV": 4.67, "gap_type": "direct", "valence_top_at": "Γ", "conduction_bottom_at": "Γ", "least_direct_gap_eV": 4.67, "band_gap_with_spin_orbit_eV": 4.61, "least_direct_gap_with_spin_orbit_eV": 4.61}, "ground_state": {"method": "r²SCAN+rVV10", "program": "dft", "energy_above_hull_meV_per_atom": 38, "band_gap_eV": 4.0, "band_gap_with_spin_orbit_eV": 3.95, "magnetic_order": "none"}, "notes_on_the_results": {"notes": ["The valence bands are as high at a point near k = (0.33, 0.33, 0.35), to within 0.01 eV."], "on_the_method": {"known_error": "In our tests on ten ionic halides to which it gave 4 to 6 eV, HSE06 was 1.1 to 2.6 eV narrower than the measured band gap."}}, "run_times": {"this_property": ["HSE06 single point with band energies, 2 runs (18 atoms, 12 k-points): 30 s (bands at 1 k-point) and 45 s (bands at 4 k-points) on 16 vCPUs (Intel Xeon).", "HSE06+SOC single point with band energies (18 atoms, 12 k-points, bands at 1 k-point): 75 s on 32 vCPUs (Intel Xeon).", "Together these used 60 vCPU-minutes."]}}